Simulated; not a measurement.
{"formula": "CrAsSe4", "space_group": "C2/m", "property": "relaxed structure and formation energy", "method": {"name": "r²SCAN+rVV10", "program": "dft", "known_error": "On layered crystals in our tests, it missed measured formation enthalpies by 0.08 eV per atom and volumes by 1.9% on average. Its competing phases and elements may have used any of our builds. Put on one zero, their energies agreed within 0.13 meV per atom in nine of ten, but about one magnetic run in fifty ended in another state."}, "notes": ["A learned potential took the relaxation's first steps, and DFT finished it. No distortion of lower symmetry was looked for, except any that an order of spins or orbitals brings, so the crystal may be unstable against one.", "The hull is built from a list of measured and predicted phases of these elements, in the same method. Most of those were relaxed by a learned potential and then loosely by DFT, which in a few left the potential's cell as it was.", "In our tests the cohesive energies of 22 transition metals missed by 0.4 eV per atom on average, and a compound carries its elements' errors in proportion.", "The states at the Fermi level are averaged over about 0.1 eV.", "A label such as Se1 counts that element's sites, in the structure's order.", "The formation energy is relative to antiferromagnetic bcc Cr, grey As and trigonal Se.", "Our list of phases has no other structure of this formula, so none was compared.", "Without a U, r²SCAN+rVV10 can turn an insulating sulfide or selenide with moments into a metal, as r²SCAN did GaV₄S₈ in our tests, though most such metals had no gap in HSE06 either.", "r²SCAN+rVV10 can give a metal moments that are too large, or that the real one lacks, and can choose the wrong order."], "caution": "Some of these results are doubtful; see the notes after them.", "structure": {"cell": {"a": 13.144, "b": 3.542, "c": 6.365, "beta": 117.61}, "sites": [["Cr", "2a", 0, 0, 0], ["As", "2d", 0, 0.5, 0.5], ["Se", "4i", 0.1265, 0, 0.8033], ["Se", "4i", 0.3791, 0, 0.7179]], "relaxed_in": "r²SCAN+rVV10", "before_relaxation": {"source": "a calculated one from the Alexandria database", "space_group": "C2/m", "cell": {"a": 14.645, "b": 3.48, "c": 6.455, "beta": 115.75}, "sites": [["Cr", "2a", 0, 0, 0], ["As", "2d", 0, 0.5, 0.5], ["Se", "4i", 0.1136, 0, 0.8041], ["Se", "4i", 0.3908, 0, 0.7272]]}}, "values": {"formation_energy_eV_per_atom": -0.355, "energy_above_hull_meV_per_atom": 56, "cohesive_energy_eV_per_atom": 3.29, "band_gap_eV": 0.0, "states_at_fermi_level_per_eV_per_atom": 0.48, "unenhanced_sommerfeld_coefficient_mJ_per_K2_per_mol_of_atoms": 1.14, "density_g_per_cm3": 5.6, "volume_Å3_per_atom": 21.88, "magnetic_order": "ferromagnetic", "kind_of_order_is_decided_in_this_method": false, "net_moment_μB_per_formula_unit": 2.27, "dimensions_of_bonding": 2, "is_polar": false, "nearest_neighbours_Å": {"Cr–Se": 2.5, "As–Se": 2.55}, "neighbours": {"Cr": "6 Se at 2.50 Å [CrSe₆ octahedron]", "As": "6 Se (2 at 2.55 and 4 at 2.58 Å) [AsSe₆ octahedron, angles 87 to 93°]", "Se1": "1 Cr at 2.50 Å and 2 As at 2.58 Å", "Se2": "2 Cr at 2.50 Å and 1 As at 2.55 Å"}, "shortest_distances_of_other_pairs_Å": {"Cr–Cr": 3.54}, "lowest_mixture_of_other_formulas": [{"formula": "CrAsSe3", "space_group": "Pnma", "share_of_atoms": 0.833, "formation_energy_eV_per_atom": -0.492, "structure_is_by_analogy": true}, {"formula": "Se", "share_of_atoms": 0.167}], "energy_above_that_mixture_meV_per_atom": 56}, "notes_on_the_results": {"notes": ["Through its 6 Se, Cr shares edges with 2 Cr and 4 As. Through its 6 Se, As shares edges with 4 Cr and 2 As.", "The strongest bonds, judged by their lengths, form layers, and the shortest contact between those is Se–Se at 3.52 Å.", "The magnetic order is undecided, since the lowest states are too close to rank with confidence."]}, "run_times": {"relaxation_and_ground_state": ["The learned potential PET-OMat, first guess at the structure, which DFT may not use (6 atoms): 9 s on 4 vCPUs (Intel Xeon).", "r²SCAN+rVV10 single point, 3 runs (6 atoms): from 12 s (240 k-points, light settings) to 17 s (64 k-points, spin-polarised) on 4 vCPUs (AMD EPYC), summing to 44 s.", "r²SCAN+rVV10 single point, 15 runs (spin-polarised, light settings): from 7 s (6 atoms, 288 k-points) to 28 s (24 atoms, 72 k-points) on 16 vCPUs (AMD EPYC), summing to 3.6 min.", "r²SCAN+rVV10 relaxation, 8 runs (spin-polarised): from 9 s (6 atoms, 288 k-points, 2 steps) to 1.7 min (12 atoms, 384 k-points, 11 steps) on 16 vCPUs (AMD EPYC), summing to 8.4 min.", "r²SCAN+rVV10 single point with band energies (6 atoms, 768 k-points, bands at 483 k-points, spin-polarised): 25 s on 16 vCPUs (AMD EPYC).", "Together these used 3.4 vCPU-hours."]}}